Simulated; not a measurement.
{"formula": "SrTaSbO6", "space_group": "P-31c", "property": "electric field gradients and quadrupole couplings", "method": {"name": "r²SCAN", "program": "dft", "known_error": "In our tests on 74 crystals, 83 quadrupole couplings of various elements lay typically 10% from the measured ones, and within 25% four times in five, though small ones can be far off."}, "notes": ["The gradients are for atoms at rest. Vzz is the tensor's principal value of largest size. A coupling is the size of eQVzz/h, for the isotope's tabulated quadrupole moment Q (Stone, IAEA, INDC(NDS)-0833, 2021).", "Spin–orbit coupling is left out, which can move the gradients at and beside Ta and Sb. In our tests it moved some heavy elements' by next to nothing, and Bi's in Bi₂Se₃ by over half.", "The remaining notes are on the crystal's structure and ground state.", "In a wide-gap oxide of Ti, V, Nb, Ta, Mo or W, the gap in r²SCAN is typically 0 to 15% below the measured edge of absorption, by our tests."], "structure": {"cell": {"a": 5.327, "c": 10.643}, "sites": [["Sr", "2b", 0, 0, 0], ["Ta", "2c", "1/3", "2/3", 0.25], ["Sb", "2d", "2/3", "1/3", 0.25], ["O", "12i", -0.0009, 0.3812, 0.1468]], "relaxed_in": "r²SCAN", "starting_structure": "a calculated one from the Alexandria database"}, "values": {"sites": {"Sr": {"Vzz_1e21_V_per_m2": -1.72, "asymmetry": 0.0, "isotope": "87Sr", "quadrupole_coupling_size_MHz": 12.7, "highest_NQR_line_MHz": 2.11}, "Ta": {"Vzz_1e21_V_per_m2": 11.2, "asymmetry": 0.0, "isotope": "181Ta", "quadrupole_coupling_size_MHz": 856, "highest_NQR_line_MHz": 183}, "Sb": {"Vzz_1e21_V_per_m2": 1.17, "asymmetry": 0.0, "Vzz_axis": "along c", "isotope": "121Sb", "quadrupole_coupling_size_MHz": 15.3, "highest_NQR_line_MHz": 4.59}, "O": {"Vzz_1e21_V_per_m2": 6.19, "asymmetry": 0.29, "isotope": "17O", "quadrupole_coupling_size_MHz": 3.83, "highest_NQR_line_MHz": 1.13}}}, "ground_state": {"method": "r²SCAN", "program": "dft", "energy_above_hull_meV_per_atom": 54, "magnetic_order": "none"}, "notes_on_the_results": {"notes": ["By Löwdin's projections, Sb's p orbital along the axis of Vzz holds 0.57 electrons, and the two across it 0.58 each on average. These counts move charge from anions to cations, so they compare only between sites with like neighbours, and to about 0.03 electron. In our tests an imbalance of under 0.2 electron followed the gradient poorly."]}, "run_times": {"this_property": ["r²SCAN single point with electric field gradients (18 atoms, 196 k-points): 14 s on 4 vCPUs (AMD EPYC).", "r²SCAN single point (18 atoms, 196 k-points): 20 s on 4 vCPUs (AMD EPYC).", "Together these used 2.3 vCPU-minutes."]}}